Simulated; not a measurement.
{"formula": "Tm2Au2In", "space_group": "P4/mbm", "property": "relaxed structure and formation energy", "method": {"name": "r²SCAN", "program": "our DFT code", "known_error": "On compounds of trivalent lanthanides with 4f in the core in our tests, it missed measured volumes by 1.5% and five formation enthalpies by 0.1 eV per atom on average. Its competing phases and elements may have used one too. Put on one zero, their energies agreed within 0.13 meV per atom in nine of ten, but about one magnetic run in fifty ended in another state."}, "notes": ["A learned potential took the relaxation's first steps, and DFT finished it. No distortion of lower symmetry was looked for, except any that an order of spins or orbitals brings, so the crystal may be unstable against one.", "The values with spin–orbit coupling rest on a further run, with no atom moved. All the others leave it out. The coupling's change in the states at the Fermi level is from a coarse mesh of k-points, which in our tests left it up to 0.06 per eV per atom off.", "The hull is built from a list of measured and predicted phases of these elements, in the same method. Most of those were relaxed by a learned potential and then loosely by DFT, which in a few left the potential's cell as it was.", "The states at the Fermi level are averaged over about 0.1 eV.", "The formation energy is relative to hcp Tm (taken without spin, though weak 5d moments would lower it by about 25 meV per atom), fcc Au and tetragonal In.", "The relaxed crystal is itself among the listed phases, one from the Materials Project.", "Tm is calculated as trivalent, with its 4f electrons held in the core, so their moment and levels are left out. Its PAW file is pslibrary's, regenerated with an added f projector that was set by agreement with VASP.", "Holding 4f in the core leaves false steps in formation energy from one lanthanide to the next. The energy above the hull mostly cancels these steps. A frozen 4f shell overstates the lanthanides' contraction. In our r²SCAN tests against measured cells, insulators' volumes were typically 2% too large with Pr or Nd and 1 to 2% too small with Dy to Tm, against 0.5% too large with Y, La or Lu.", "Its values with spin–orbit coupling are our DFT code's without it, plus the changes that VASP finds in r²SCAN, since our DFT code can't add it with our PAW files that hold 4f electrons in the core."], "structure": {"cell": {"a": 7.839, "c": 3.638}, "sites": [["Tm", "4g", 0.1678, 0.6678, 0], ["Au", "4h", 0.3704, 0.8704, 0.5], ["In", "2b", 0, 0, 0.5]], "relaxed_in": "r²SCAN", "before_relaxation": {"source": "a calculated one from the Materials Project", "space_group": "P4/mbm", "cell": {"a": 7.799, "c": 3.688}, "sites": [["Tm", "4g", 0.1688, 0.6688, 0], ["Au", "4h", 0.3704, 0.8704, 0.5], ["In", "2b", 0, 0, 0.5]]}}, "values": {"formation_energy_eV_per_atom": -0.937, "energy_above_hull_meV_per_atom": 0, "band_gap_eV": 0.0, "states_at_fermi_level_per_eV_per_atom": 0.5, "unenhanced_sommerfeld_coefficient_mJ_per_K2_per_mol_of_atoms": 1.19, "density_g_per_cm3": 12.58, "volume_Å3_per_atom": 22.35, "magnetic_order_without_4f_moments": "none", "formation_energy_with_spin_orbit_eV_per_atom": -0.941, "band_gap_with_spin_orbit_eV": 0.0, "states_at_fermi_level_with_spin_orbit_per_eV_per_atom": 0.53, "dimensions_of_bonding": 3, "is_polar": false, "nearest_neighbours_Å": {"Au–Au": 2.87, "Tm–Au": 2.89, "Au–In": 3.08}, "neighbours": {"Tm": "6 Au (2 at 2.89 and 4 at 2.97 Å), 4 In at 3.44 Å and 3 Tm (2 at 3.64 and 1 at 3.72 Å)", "Au": "1 Au at 2.87 Å, 6 Tm (2 at 2.89 and 4 at 2.97 Å) and 2 In at 3.08 Å", "In": "4 Au at 3.08 Å, 8 Tm at 3.44 Å and 2 In at 3.64 Å"}, "lowest_mixture_of_other_formulas": [{"formula": "TmAuIn", "space_group": "P-62m", "share_of_atoms": 0.6, "formation_energy_eV_per_atom": -0.859, "structure_is_from": "the Materials Project"}, {"formula": "TmAu", "space_group": "Cmcm", "share_of_atoms": 0.4, "formation_energy_eV_per_atom": -1.006, "structure_is_from": "the Materials Project"}], "energy_above_that_mixture_meV_per_atom": -19}, "notes_on_the_results": {"notes": ["Another structure of this formula, one from the Materials Project in space group P4_2/mnm, lies 2 meV per atom above the crystal, which counts as a tie, and has nearly the same volume.", "No lower state came from starting with parallel or opposed spins."]}, "run_times": {"relaxation_and_ground_state": ["Our DFT code, r²SCAN single point, 9 runs (10 atoms): from 9 s (160 k-points, light settings) to 35 s (160 k-points, spin-polarised, light settings) on 4 vCPUs (AMD EPYC), summing to 2.7 min.", "Our DFT code, r²SCAN single point, 3 runs (20 atoms, 96 k-points, spin-polarised, light settings): 13 to 18 s each on 16 vCPUs (AMD EPYC), summing to 48 s.", "Our DFT code, r²SCAN relaxation (10 atoms, 160 k-points, 5 steps): 24 s on 4 vCPUs (AMD EPYC).", "Our DFT code, r²SCAN relaxation (10 atoms, 400 k-points, 5 steps): 13 s on 16 vCPUs (AMD EPYC).", "Our DFT code, r²SCAN single point with band energies (10 atoms, 192 k-points, bands at 119 k-points): 14 s on 16 vCPUs (AMD EPYC)."]}}